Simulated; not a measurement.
{"formula": "NiPt2Sn4", "space_group": "R-3m", "property": "electric field gradients and quadrupole couplings", "method": {"name": "r²SCAN", "program": "our DFT code", "known_error": "These runs use's own PAW data, which differ from the ground state's."}, "notes": ["The gradients are for atoms at rest. Vzz is the tensor's principal value of largest size. A coupling is the size of eQVzz/h, for the isotope's tabulated quadrupole moment Q (Stone, IAEA, INDC(NDS)-0833, 2021). A site's number counts its element's sites in the structure's order.", "Spin–orbit coupling is left out, which can move the gradients at and beside Pt and Sn. In our tests it moved some heavy elements' by next to nothing, and Bi's in Bi₂Se₃ by over half.", "We haven't compared a gradient at Pt with measurement, so the known error doesn't cover it."], "caution": "Some of these results are doubtful; see the notes after them.", "values": {"sites": {"Ni": {"Vzz_1e21_V_per_m2": -5.26, "asymmetry": 0.0, "isotope": "61Ni", "quadrupole_coupling_size_MHz": 20.6, "highest_NQR_line_MHz": 10.3}, "Pt": {"Vzz_1e21_V_per_m2": -9.47, "asymmetry": 0.0, "Vzz_axis": "along c (towards a neighbouring Ni)"}, "Sn1": {"Vzz_1e21_V_per_m2": 7.67, "asymmetry": 0.0}, "Sn2": {"Vzz_1e21_V_per_m2": 11.4, "asymmetry": 0.0}}}, "structure": {"cell": {"a": 4.246, "c": 27.338}, "sites": [["Ni", "3a", 0, 0, 0], ["Pt", "6c", 0, 0, 0.0945], ["Sn", "6c", 0, 0, 0.2009], ["Sn", "6c", 0, 0, 0.3755]], "relaxed_in": "r²SCAN", "starting_structure": "a calculated one from the Alexandria database"}, "ground_state": {"method": "r²SCAN", "program": "our DFT code", "energy_above_hull_meV_per_atom": 25, "magnetic_order": "none"}, "notes_on_the_results": {"notes": ["By Löwdin's projections in our DFT code, Pt's d orbitals hold 9.05 electrons, and dxy + dx²−y² − (dxz + dyz)/2 − dz² is +0.04, with z along the axis of Vzz. These counts move charge from anions to cations, so they compare only between sites with like neighbours, and to about 0.03 electron. A positive imbalance makes Vzz more positive, but uneven p orbitals, which aren't counted, often outweigh it.", "The gradient at Pt is what is left of large parts that cancel.", "The gradient at Ni is less sure than the known error says. In our repeats of gradients over 0.3 × 10²¹ V/m² that passed our other checks, our DFT code's and VASP's sizes differed by over a quarter at 17 of 48 sites of Ni, against 4% of the sites of most other elements.", "At Ni, Sn1 and Sn2, a coarser mesh of k-points may change the gradient by up to a quarter, or by 0.04 × 10²¹ V/m² where it is small."]}, "run_times": {"this_property": ["Our DFT code, r²SCAN single point with electric field gradients (7 atoms, 3,267 k-points): 2.0 min on 4 vCPUs (Intel Xeon).", "Our DFT code, r²SCAN single point with electric field gradients on a coarser k-mesh as a check (7 atoms, 1,350 k-points): 61 s on 4 vCPUs (Intel Xeon).", "Our DFT code, r²SCAN single point (7 atoms, 722 k-points): 23 s on 4 vCPUs (AMD EPYC).", "Together these used 13 vCPU-minutes."]}}